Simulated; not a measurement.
{"material": "amorphous Ca₀.₆Sc₀.₄O₁.₂ on GaN", "family": "amorphous insulators on GaN and silicon carbide", "design": {"channel": "GaN", "host": "Ca", "guest": "Sc", "share": 0.4, "nitrogen": 0}, "what": "one periodic stack of amorphous Ca₀.₆Sc₀.₄O₁.₂ and GaN(0001), with two interfaces", "formula": "Ca30Ga120Sc20H18N120O69", "method": "Quenched from the melt with the learned potential PET-MAD, and partly relaxed in r²SCAN with the channel's inner planes held. The barriers use this stack's line-up, HSE06 edges for the channel, and dielectric-dependent PBE0 edges for the vibrating glass. The channel is two mirrored halves, whose backs are capped with hydrogen and face each other across a gap.", "check_against_measurements": {"summary": "Barriers for holes were compared with 18 photoemission values from three groups, mostly of simple oxides on GaN. A change of insulator within one group's values was 0.63 eV off, against 1.03 eV for predicting no change, but among the metal oxides alone it was hardly better than predicting no change. Barriers for electrons failed the same check (1.6 eV off, no better than no change), and oxynitrides, the interface's own dipole and the other properties are unchecked.", "properties": {"barrier for holes": {"bar": "missed, with an error in a change of 0.63 eV, where 0.5 was allowed and predicting no change gives 1.03", "least_change_taken_as_resolved": "0.65 eV"}}, "failed": {"barrier for electrons": "an error in a change of 1.63 eV, against a bar of 0.50 and 1.60 for predicting no change"}}, "known_limit": "Against 12 measured cases on GaN and SiC, ten of this method's conduction edges were within about 0.8 eV, as often high as low. MgO's was about 3 eV too low, and that of an oxide of Al and Ti 1.5 eV too high. So a change in the barrier for electrons between insulators was no better than predicting none.", "caveats": ["By our own rule, a cell is partly crystallised if its cations' strongest Bragg peak is over half a perfect crystal's. Glassy ones have 0.15 to 0.4 of it, and some lie between.", "The hybrid's gaps of these glasses can miss those of real films by about 2 eV either way. Silica's is 9.9 eV against a measured 8.9 (Afanas'ev and Stesmans, 2000), and MgO's barriers on GaN are 2.3 eV for holes and 0.1 for electrons, against a measured 1.2 and 2.8 (Supardan and colleagues, 2019)."], "quench_ps": 13.8, "partly_crystallised": false, "strongest_bragg_peak_of_the_cations": 0.247, "barriers_ev": {"electrons": 1.97, "holes": 0.392}, "r2scan_gap_at_one_k_point_ev": 1.867, "largest_force_left_ev_angstrom": 0.291, "structure_from_learned_potential": {"lattice_angstrom": [[9.567, 5.524, 0.0], [-9.567, 5.524, 0.0], [0.0, 0.0, 49.555]], "sites_fractional": [["Ga", 0.0073, 0.5051, 0.5648], ["Ga", 0.1749, 0.8376, 0.5681], ["Ga", 0.0008, 0.9943, 0.5682], ["Ga", 0.1684, 0.3371, 0.5555], ["Ga", 0.3408, 0.6756, 0.5658], ["Ga", 0.3393, 0.1741, 0.5687], ["Ga", 0.5075, 0.5036, 0.5591], ["Ga", 0.6731, 0.8386, 0.5686], ["Ga", 0.5064, 0.0016, 0.5692], ["Ga", 0.6742, 0.3337, 0.567], ["Ga", 0.8449, 0.67, 0.5678], ["Ga", 0.8427, 0.168, 0.5689], ["N", 0.1744, 0.6729, 0.5526], ["N", 0.3412, 0.0085, 0.5549], ["N", 0.1699, 0.1685, 0.5541], ["N", 0.3397, 0.5044, 0.5524], ["N", 0.5089, 0.8393, 0.5533], ["N", 0.505, 0.335, 0.5535], ["N", 0.675, 0.671, 0.5543], ["N", 0.8395, 0.0002, 0.5538], ["N", 0.6736, 0.1664, 0.5546], ["N", 0.8368, 0.502, 0.5529], ["N", 0.0076, 0.835, 0.5534], ["N", 0.0015, 0.3355, 0.5515], ["Ga", 0.1674, 0.6683, 0.5138], ["Ga", 0.3348, 0.0002, 0.515], ["Ga", 0.1666, 0.1625, 0.5133], ["Ga", 0.3354, 0.5035, 0.5116], ["Ga", 0.5024, 0.8358, 0.5143], ["Ga", 0.5006, 0.3309, 0.5134], ["Ga", 0.6711, 0.6707, 0.5137], ["Ga", 0.8342, 0.0004, 0.5147], ["Ga", 0.6672, 0.1655, 0.5149], ["Ga", 0.8331, 0.5005, 0.514], ["Ga", 0.0014, 0.8333, 0.5143], ["Ga", 0.9958, 0.3328, 0.5123], ["N", 0.0, 0.5, 0.5009], ["N", 0.1667, 0.8333, 0.5009], ["N", 0.0, 0.0, 0.5009], ["N", 0.1667, 0.3333, 0.5009], ["N", 0.3333, 0.6667, 0.5009], ["N", 0.3333, 0.1667, 0.5009], ["N", 0.5, 0.5, 0.5009], ["N", 0.6667, 0.8333, 0.5009], ["N", 0.5, 0.0, 0.5009], ["N", 0.6667, 0.3333, 0.5009], ["N", 0.8333, 0.6667, 0.5009], ["N", 0.8333, 0.1667, 0.5009], ["Ga", 0.0, 0.5, 0.4614], ["Ga", 0.1667, 0.8333, 0.4614], ["Ga", 0.0, 0.0, 0.4614], ["Ga", 0.1667, 0.3333, 0.4614], ["Ga", 0.3333, 0.6667, 0.4614], ["Ga", 0.3333, 0.1667, 0.4614], ["Ga", 0.5, 0.5, 0.4614], ["Ga", 0.6667, 0.8333, 0.4614], ["Ga", 0.5, 0.0, 0.4614], ["Ga", 0.6667, 0.3333, 0.4614], ["Ga", 0.8333, 0.6667, 0.4614], ["Ga", 0.8333, 0.1667, 0.4614], ["N", 0.1667, 0.6667, 0.4484], ["N", 0.3333, 1.0, 0.4484], ["N", 0.1667, 0.1667, 0.4484], ["N", 0.3333, 0.5, 0.4484], ["N", 0.5, 0.8333, 0.4484], ["N", 0.5, 0.3333, 0.4484], ["N", 0.6667, 0.6667, 0.4484], ["N", 0.8333, 1.0, 0.4484], ["N", 0.6667, 0.1667, 0.4484], ["N", 0.8333, 0.5, 0.4484], ["N", 0.0, 0.8333, 0.4484], ["N", 1.0, 0.3333, 0.4484], ["Ga", 0.1667, 0.6667, 0.409], ["Ga", 0.3333, 1.0, 0.409], ["Ga", 0.1667, 0.1667, 0.409], ["Ga", 0.3333, 0.5, 0.409], ["Ga", 0.5, 0.8333, 0.409], ["Ga", 0.5, 0.3333, 0.409], ["Ga", 0.6667, 0.6667, 0.409], ["Ga", 0.8333, 1.0, 0.409], ["Ga", 0.6667, 0.1667, 0.409], ["Ga", 0.8333, 0.5, 0.409], ["Ga", 0.0, 0.8333, 0.409], ["Ga", 1.0, 0.3333, 0.409], ["N", 0.0, 0.5, 0.396], ["N", 0.1667, 0.8333, 0.396], ["N", 0.0, 0.0, 0.396], ["N", 0.1667, 0.3333, 0.396], ["N", 0.3333, 0.6667, 0.396], ["N", 0.3333, 0.1667, 0.396], ["N", 0.5, 0.5, 0.396], ["N", 0.6667, 0.8333, 0.396], ["N", 0.5, 0.0, 0.396], ["N", 0.6667, 0.3333, 0.396], ["N", 0.8333, 0.6667, 0.396], ["N", 0.8333, 0.1667, 0.396], ["Ga", 0.0, 0.5, 0.3565], ["Ga", 0.1667, 0.8333, 0.3565], ["Ga", 0.0, 0.0, 0.3565], ["Ga", 0.1667, 0.3333, 0.3565], ["Ga", 0.3333, 0.6667, 0.3565], ["Ga", 0.3333, 0.1667, 0.3565], ["Ga", 0.5, 0.5, 0.3565], ["Ga", 0.6667, 0.8333, 0.3565], ["Ga", 0.5, 0.0, 0.3565], ["Ga", 0.6667, 0.3333, 0.3565], ["Ga", 0.8333, 0.6667, 0.3565], ["Ga", 0.8333, 0.1667, 0.3565], ["N", 0.1667, 0.6667, 0.3436], ["N", 0.3333, 1.0, 0.3436], ["N", 0.1667, 0.1667, 0.3436], ["N", 0.3333, 0.5, 0.3436], ["N", 0.5, 0.8333, 0.3436], ["N", 0.5, 0.3333, 0.3436], ["N", 0.6667, 0.6667, 0.3436], ["N", 0.8333, 1.0, 0.3436], ["N", 0.6667, 0.1667, 0.3436], ["N", 0.8333, 0.5, 0.3436], ["N", 0.0, 0.8333, 0.3436], ["N", 1.0, 0.3333, 0.3436], ["H", 0.3333, 1.0, 0.323], ["H", 0.1667, 0.1667, 0.323], ["H", 0.3333, 0.5, 0.323], ["H", 0.5, 0.8333, 0.323], ["H", 0.6667, 0.6667, 0.323], ["H", 0.6667, 0.1667, 0.323], ["H", 0.8333, 0.5, 0.323], ["H", 0.0, 0.8333, 0.323], ["H", 1.0, 0.3333, 0.323], ["Ga", 0.9978, 0.4985, 0.9977], ["Ga", 0.164, 0.8258, 0.9993], ["Ga", 0.9961, 0.9957, 0.0078], ["Ga", 0.1635, 0.3349, 0.0077], ["Ga", 0.3328, 0.6663, 0.9977], ["Ga", 0.3207, 0.1587, 0.9988], ["Ga", 0.5017, 0.4918, 0.9985], ["Ga", 0.652, 0.8242, 0.9981], ["Ga", 0.4959, 0.0057, 0.9999], ["Ga", 0.6726, 0.3329, 0.9976], ["Ga", 0.8331, 0.6788, 0.9996], ["Ga", 0.8441, 0.1597, 0.9989], ["N", 0.1656, 0.6594, 0.0126], ["N", 0.3254, 0.9974, 0.0132], ["N", 0.1612, 0.1662, 0.0147], ["N", 0.3357, 0.4988, 0.0118], ["N", 0.4934, 0.8345, 0.0125], ["N", 0.4971, 0.3224, 0.0116], ["N", 0.658, 0.6631, 0.0129], ["N", 0.8244, 0.9874, 0.0134], ["N", 0.6754, 0.1664, 0.0111], ["N", 0.8336, 0.5063, 0.0112], ["N", 0.0028, 0.8334, 0.0145], ["N", 0.9961, 0.3322, 0.0141], ["Ga", 0.1668, 0.6653, 0.0517], ["Ga", 0.3322, 0.9993, 0.0522], ["Ga", 0.1681, 0.1666, 0.0545], ["Ga", 0.3367, 0.5031, 0.0525], ["Ga", 0.499, 0.8336, 0.0518], ["Ga", 0.5003, 0.3318, 0.0514], ["Ga", 0.6657, 0.6667, 0.052], ["Ga", 0.8296, 0.9982, 0.0531], ["Ga", 0.6676, 0.167, 0.0514], ["Ga", 0.8333, 0.5007, 0.0512], ["Ga", 0.0006, 0.8309, 0.0536], ["Ga", 0.9974, 0.3337, 0.0533], ["N", 0.0, 0.5, 0.0653], ["N", 0.1667, 0.8333, 0.0653], ["N", 0.0, 0.0, 0.0653], ["N", 0.1667, 0.3333, 0.0653], ["N", 0.3333, 0.6667, 0.0653], ["N", 0.3333, 0.1667, 0.0653], ["N", 0.5, 0.5, 0.0653], ["N", 0.6667, 0.8333, 0.0653], ["N", 0.5, 0.0, 0.0653], ["N", 0.6667, 0.3333, 0.0653], ["N", 0.8333, 0.6667, 0.0653], ["N", 0.8333, 0.1667, 0.0653], ["Ga", 0.0, 0.5, 0.1048], ["Ga", 0.1667, 0.8333, 0.1048], ["Ga", 0.0, 0.0, 0.1048], ["Ga", 0.1667, 0.3333, 0.1048], ["Ga", 0.3333, 0.6667, 0.1048], ["Ga", 0.3333, 0.1667, 0.1048], ["Ga", 0.5, 0.5, 0.1048], ["Ga", 0.6667, 0.8333, 0.1048], ["Ga", 0.5, 0.0, 0.1048], ["Ga", 0.6667, 0.3333, 0.1048], ["Ga", 0.8333, 0.6667, 0.1048], ["Ga", 0.8333, 0.1667, 0.1048], ["N", 0.1667, 0.6667, 0.1177], ["N", 0.3333, 1.0, 0.1177], ["N", 0.1667, 0.1667, 0.1177], ["N", 0.3333, 0.5, 0.1177], ["N", 0.5, 0.8333, 0.1177], ["N", 0.5, 0.3333, 0.1177], ["N", 0.6667, 0.6667, 0.1177], ["N", 0.8333, 1.0, 0.1177], ["N", 0.6667, 0.1667, 0.1177], ["N", 0.8333, 0.5, 0.1177], ["N", 0.0, 0.8333, 0.1177], ["N", 1.0, 0.3333, 0.1177], ["Ga", 0.1667, 0.6667, 0.1572], ["Ga", 0.3333, 1.0, 0.1572], ["Ga", 0.1667, 0.1667, 0.1572], ["Ga", 0.3333, 0.5, 0.1572], ["Ga", 0.5, 0.8333, 0.1572], ["Ga", 0.5, 0.3333, 0.1572], ["Ga", 0.6667, 0.6667, 0.1572], ["Ga", 0.8333, 1.0, 0.1572], ["Ga", 0.6667, 0.1667, 0.1572], ["Ga", 0.8333, 0.5, 0.1572], ["Ga", 0.0, 0.8333, 0.1572], ["Ga", 1.0, 0.3333, 0.1572], ["N", 0.0, 0.5, 0.1701], ["N", 0.1667, 0.8333, 0.1701], ["N", 0.0, 0.0, 0.1701], ["N", 0.1667, 0.3333, 0.1701], ["N", 0.3333, 0.6667, 0.1701], ["N", 0.3333, 0.1667, 0.1701], ["N", 0.5, 0.5, 0.1701], ["N", 0.6667, 0.8333, 0.1701], ["N", 0.5, 0.0, 0.1701], ["N", 0.6667, 0.3333, 0.1701], ["N", 0.8333, 0.6667, 0.1701], ["N", 0.8333, 0.1667, 0.1701], ["Ga", 0.0, 0.5, 0.2096], ["Ga", 0.1667, 0.8333, 0.2096], ["Ga", 0.0, 0.0, 0.2096], ["Ga", 0.1667, 0.3333, 0.2096], ["Ga", 0.3333, 0.6667, 0.2096], ["Ga", 0.3333, 0.1667, 0.2096], ["Ga", 0.5, 0.5, 0.2096], ["Ga", 0.6667, 0.8333, 0.2096], ["Ga", 0.5, 0.0, 0.2096], ["Ga", 0.6667, 0.3333, 0.2096], ["Ga", 0.8333, 0.6667, 0.2096], ["Ga", 0.8333, 0.1667, 0.2096], ["N", 0.1667, 0.6667, 0.2226], ["N", 0.3333, 1.0, 0.2226], ["N", 0.1667, 0.1667, 0.2226], ["N", 0.3333, 0.5, 0.2226], ["N", 0.5, 0.8333, 0.2226], ["N", 0.5, 0.3333, 0.2226], ["N", 0.6667, 0.6667, 0.2226], ["N", 0.8333, 1.0, 0.2226], ["N", 0.6667, 0.1667, 0.2226], ["N", 0.8333, 0.5, 0.2226], ["N", 0.0, 0.8333, 0.2226], ["N", 1.0, 0.3333, 0.2226], ["H", 0.3333, 1.0, 0.2431], ["H", 0.1667, 0.1667, 0.2431], ["H", 0.3333, 0.5, 0.2431], ["H", 0.5, 0.8333, 0.2431], ["H", 0.6667, 0.6667, 0.2431], ["H", 0.6667, 0.1667, 0.2431], ["H", 0.8333, 0.5, 0.2431], ["H", 0.0, 0.8333, 0.2431], ["H", 1.0, 0.3333, 0.2431], ["Sc", 0.971, 0.0214, 0.8829], ["Ca", 0.4759, 0.253, 0.9431], ["O", 0.8624, 0.9706, 0.7959], ["O", 0.0572, 0.8679, 0.7072], ["O", 0.5017, 0.9938, 0.6068], ["O", 0.0064, 0.2692, 0.8275], ["Sc", 0.8354, 0.0863, 0.8218], ["O", 0.5916, 0.4722, 0.9051], ["O", 0.9394, 0.1534, 0.9048], ["O", 0.0159, 0.9619, 0.9173], ["O", 0.0745, 0.1915, 0.6543], ["O", 0.6127, 0.1696, 0.8636], ["Ca", 0.8379, 0.2732, 0.9403], ["Ca", 0.1193, 0.2108, 0.9366], ["Sc", 0.4873, 0.8909, 0.9426], ["O", 0.1362, 0.1572, 0.8651], ["O", 0.3655, 0.1393, 0.9061], ["Sc", 0.5061, 0.8016, 0.628], ["Ca", 0.139, 0.2276, 0.6146], ["Ca", 0.5866, 0.5546, 0.8331], ["O", 0.3235, 0.8312, 0.9165], ["Ca", 0.6142, 0.5853, 0.7206], ["O", 0.809, 0.597, 0.7065], ["Sc", 0.7588, 0.132, 0.885], ["O", 0.8471, 0.2107, 0.758], ["O", 0.5094, 0.2398, 0.7937], ["Ca", 0.9987, 0.129, 0.7466], ["Ca", 0.9862, 0.6939, 0.7383], ["Ca", 0.1816, 0.643, 0.6274], ["O", 0.7437, 0.1852, 0.6999], ["Sc", 0.8641, 0.8247, 0.6997], ["O", 0.8778, 0.3751, 0.6517], ["Ca", 0.5039, 0.3765, 0.6452], ["Sc", 0.3287, 0.3512, 0.7168], ["O", 0.7062, 0.4412, 0.8355], ["O", 0.5941, 0.9007, 0.7613], ["O", 0.8872, 0.021, 0.7046], ["Sc", 0.3618, 0.0483, 0.6255], ["O", 0.3491, 0.6694, 0.9603], ["Ca", 0.6912, 0.1729, 0.6333], ["O", 0.1339, 0.7902, 0.964], ["O", 0.3202, 0.1638, 0.7169], ["O", 0.2484, 0.3985, 0.9096], ["O", 0.7993, 0.7706, 0.7442], ["Ca", 0.8639, 0.0108, 0.6332], ["O", 0.2252, 0.2036, 0.775], ["O", 0.4997, 0.6129, 0.6413], ["O", 0.3513, 0.7301, 0.6599], ["O", 0.6925, 0.342, 0.9603], ["O", 0.664, 0.971, 0.6538], ["Ca", 0.1819, 0.2124, 0.82], ["Ca", 0.8406, 0.9287, 0.9456], ["O", 0.409, 0.0, 0.7601], ["Ca", 0.3586, 0.3102, 0.8818], ["O", 0.2063, 0.716, 0.7304], ["O", 0.1716, 0.4749, 0.7698], ["Ca", 0.715, 0.4, 0.8794], ["Ca", 0.4368, 0.5605, 0.9318], ["Sc", 0.1688, 0.5131, 0.7309], ["O", 0.0131, 0.4993, 0.6007], ["Sc", 0.4059, 0.8414, 0.7403], ["Sc", 0.0411, 0.8411, 0.6312], ["Ca", 0.1307, 0.0692, 0.6834], ["O", 0.4478, 0.4404, 0.6855], ["Ca", 0.3606, 0.4608, 0.7791], ["O", 0.0249, 0.9955, 0.6048], ["Ca", 0.4337, 0.0076, 0.888], ["O", 0.7087, 0.154, 0.8073], ["Ca", 0.7207, 0.6923, 0.6355], ["Ca", 0.9709, 0.275, 0.682], ["O", 0.372, 0.3964, 0.8377], ["Ca", 0.7302, 0.5476, 0.9429], ["Sc", 0.6796, 0.9744, 0.6938], ["O", 0.6764, 0.3367, 0.6035], ["O", 0.626, 0.0295, 0.9139], ["Sc", 0.818, 0.3313, 0.7319], ["O", 0.2135, 0.9696, 0.6535], ["O", 0.5128, 0.4743, 0.962], ["O", 0.3712, 0.5773, 0.7216], ["O", 0.907, 0.8582, 0.6577], ["O", 0.499, 0.1715, 0.6529], ["O", 0.8832, 0.1757, 0.6042], ["Ca", 0.0814, 0.3385, 0.875], ["O", 0.6167, 0.2506, 0.7434], ["O", 0.6293, 0.8462, 0.9614], ["Sc", 0.6223, 0.1009, 0.7687], ["O", 0.2626, 0.1512, 0.9634], ["O", 0.9961, 0.461, 0.9619], ["O", 0.3411, 0.2046, 0.6057], ["O", 0.8764, 0.4869, 0.7631], ["O", 0.9862, 0.467, 0.7077], ["O", 0.1947, 0.8487, 0.605], ["Sc", 0.3807, 0.1767, 0.758], ["Ca", 0.2229, 0.8162, 0.6861], ["O", 0.9184, 0.1481, 0.9653], ["O", 0.4718, 0.0302, 0.9637], ["Sc", 0.4447, 0.6303, 0.679], ["O", 0.8317, 0.7419, 0.9655], ["O", 0.6797, 0.8351, 0.6053], ["O", 0.4702, 0.4018, 0.7482], ["O", 0.4764, 0.9315, 0.7056], ["O", 0.8695, 0.3437, 0.8943], ["O", 0.5988, 0.6237, 0.7915], ["Sc", 0.8485, 0.4856, 0.6212], ["Ca", 0.207, 0.9598, 0.9346], ["O", 0.13, 0.3092, 0.7175], ["Sc", 0.8831, 0.5262, 0.6773], ["Ca", 0.6649, 0.4505, 0.7732], ["Ca", 0.1592, 0.6399, 0.9395], ["O", 0.6395, 0.7612, 0.6929], ["O", 0.8005, 0.0063, 0.8601], ["Sc", 0.7122, 0.8161, 0.7736], ["Sc", 0.6119, 0.2421, 0.8253], ["Ca", 0.5173, 0.1545, 0.6993], ["O", 0.3578, 0.6753, 0.6016], ["Ca", 0.9671, 0.3857, 0.7897], ["O", 0.0319, 0.675, 0.6536], ["O", 0.8682, 0.6748, 0.6046], ["O", 0.7295, 0.5088, 0.651]]}, "structure_after_r2scan": {"lattice_angstrom": [[9.567, 5.524, 0.0], [-9.567, 5.524, 0.0], [0.0, 0.0, 49.555]], "sites_fractional": [["Ga", 0.0032, 0.5045, 0.5653], ["Ga", 0.1711, 0.837, 0.5683], ["Ga", 0.9975, 0.9942, 0.5685], ["Ga", 0.1662, 0.3366, 0.5563], ["Ga", 0.3375, 0.6757, 0.566], ["Ga", 0.3357, 0.1732, 0.5685], ["Ga", 0.5052, 0.5033, 0.5596], ["Ga", 0.6695, 0.8387, 0.5688], ["Ga", 0.5025, 0.0014, 0.5692], ["Ga", 0.6713, 0.335, 0.5674], ["Ga", 0.8411, 0.67, 0.568], ["Ga", 0.8394, 0.168, 0.5689], ["N", 0.1707, 0.6722, 0.5528], ["N", 0.3377, 0.0074, 0.5548], ["N", 0.1668, 0.1676, 0.5539], ["N", 0.3373, 0.5046, 0.5527], ["N", 0.5058, 0.8392, 0.5534], ["N", 0.5021, 0.3347, 0.5534], ["N", 0.672, 0.6714, 0.5543], ["N", 0.8364, 0.0002, 0.5539], ["N", 0.6706, 0.1673, 0.5548], ["N", 0.8339, 0.5025, 0.553], ["N", 0.0044, 0.8349, 0.5536], ["N", 0.9998, 0.336, 0.5518], ["Ga", 0.1669, 0.6683, 0.5141], ["Ga", 0.3343, 0.0, 0.5152], ["Ga", 0.1662, 0.1626, 0.5136], ["Ga", 0.335, 0.5033, 0.5121], ["Ga", 0.5021, 0.8359, 0.5145], ["Ga", 0.5005, 0.331, 0.5136], ["Ga", 0.6708, 0.6707, 0.514], ["Ga", 0.8338, 0.0002, 0.5149], ["Ga", 0.6668, 0.1657, 0.5153], ["Ga", 0.8328, 0.5006, 0.5142], ["Ga", 0.0011, 0.8333, 0.5146], ["Ga", 0.9958, 0.3331, 0.5127], ["N", 0.0, 0.5, 0.5009], ["N", 0.1667, 0.8333, 0.5009], ["N", 0.0, 0.0, 0.5009], ["N", 0.1667, 0.3333, 0.5009], ["N", 0.3333, 0.6667, 0.5009], ["N", 0.3333, 0.1667, 0.5009], ["N", 0.5, 0.5, 0.5009], ["N", 0.6667, 0.8333, 0.5009], ["N", 0.5, 0.0, 0.5009], ["N", 0.6667, 0.3333, 0.5009], ["N", 0.8333, 0.6667, 0.5009], ["N", 0.8333, 0.1667, 0.5009], ["Ga", 0.0, 0.5, 0.4614], ["Ga", 0.1667, 0.8333, 0.4614], ["Ga", 0.0, 0.0, 0.4614], ["Ga", 0.1667, 0.3333, 0.4614], ["Ga", 0.3333, 0.6667, 0.4614], ["Ga", 0.3333, 0.1667, 0.4614], ["Ga", 0.5, 0.5, 0.4614], ["Ga", 0.6667, 0.8333, 0.4614], ["Ga", 0.5, 0.0, 0.4614], ["Ga", 0.6667, 0.3333, 0.4614], ["Ga", 0.8333, 0.6667, 0.4614], ["Ga", 0.8333, 0.1667, 0.4614], ["N", 0.1667, 0.6667, 0.4484], ["N", 0.3333, 1.0, 0.4484], ["N", 0.1667, 0.1667, 0.4484], ["N", 0.3333, 0.5, 0.4484], ["N", 0.5, 0.8333, 0.4484], ["N", 0.5, 0.3333, 0.4484], ["N", 0.6667, 0.6667, 0.4484], ["N", 0.8333, 1.0, 0.4484], ["N", 0.6667, 0.1667, 0.4484], ["N", 0.8333, 0.5, 0.4484], ["N", 0.0, 0.8333, 0.4484], ["N", 1.0, 0.3333, 0.4484], ["Ga", 0.1667, 0.6667, 0.409], ["Ga", 0.3333, 1.0, 0.409], ["Ga", 0.1667, 0.1667, 0.409], ["Ga", 0.3333, 0.5, 0.409], ["Ga", 0.5, 0.8333, 0.409], ["Ga", 0.5, 0.3333, 0.409], ["Ga", 0.6667, 0.6667, 0.409], ["Ga", 0.8333, 1.0, 0.409], ["Ga", 0.6667, 0.1667, 0.409], ["Ga", 0.8333, 0.5, 0.409], ["Ga", 0.0, 0.8333, 0.409], ["Ga", 1.0, 0.3333, 0.409], ["N", 0.0, 0.5, 0.396], ["N", 0.1667, 0.8333, 0.396], ["N", 0.0, 0.0, 0.396], ["N", 0.1667, 0.3333, 0.396], ["N", 0.3333, 0.6667, 0.396], ["N", 0.3333, 0.1667, 0.396], ["N", 0.5, 0.5, 0.396], ["N", 0.6667, 0.8333, 0.396], ["N", 0.5, 0.0, 0.396], ["N", 0.6667, 0.3333, 0.396], ["N", 0.8333, 0.6667, 0.396], ["N", 0.8333, 0.1667, 0.396], ["Ga", 0.0, 0.5, 0.3565], ["Ga", 0.1667, 0.8333, 0.3565], ["Ga", 0.0, 0.0, 0.3565], ["Ga", 0.1667, 0.3333, 0.3565], ["Ga", 0.3333, 0.6667, 0.3565], ["Ga", 0.3333, 0.1667, 0.3565], ["Ga", 0.5, 0.5, 0.3565], ["Ga", 0.6667, 0.8333, 0.3565], ["Ga", 0.5, 0.0, 0.3565], ["Ga", 0.6667, 0.3333, 0.3565], ["Ga", 0.8333, 0.6667, 0.3565], ["Ga", 0.8333, 0.1667, 0.3565], ["N", 0.1667, 0.6667, 0.3436], ["N", 0.3333, 1.0, 0.3436], ["N", 0.1667, 0.1667, 0.3436], ["N", 0.3333, 0.5, 0.3436], ["N", 0.5, 0.8333, 0.3436], ["N", 0.5, 0.3333, 0.3436], ["N", 0.6667, 0.6667, 0.3436], ["N", 0.8333, 1.0, 0.3436], ["N", 0.6667, 0.1667, 0.3436], ["N", 0.8333, 0.5, 0.3436], ["N", 0.0, 0.8333, 0.3436], ["N", 1.0, 0.3333, 0.3436], ["H", 0.3333, 1.0, 0.323], ["H", 0.1667, 0.1667, 0.323], ["H", 0.3333, 0.5, 0.323], ["H", 0.5, 0.8333, 0.323], ["H", 0.6667, 0.6667, 0.323], ["H", 0.6667, 0.1667, 0.323], ["H", 0.8333, 0.5, 0.323], ["H", 0.0, 0.8333, 0.323], ["H", 1.0, 0.3333, 0.323], ["Ga", 0.9981, 0.4984, 0.9977], ["Ga", 0.1648, 0.8273, 0.9986], ["Ga", 0.9977, 0.9974, 0.0073], ["Ga", 0.1636, 0.3354, 0.007], ["Ga", 0.3337, 0.6676, 0.9971], ["Ga", 0.3192, 0.1588, 0.9987], ["Ga", 0.5018, 0.4925, 0.9981], ["Ga", 0.6519, 0.8257, 0.998], ["Ga", 0.4968, 0.0064, 0.9996], ["Ga", 0.6718, 0.3335, 0.9985], ["Ga", 0.8335, 0.678, 0.999], ["Ga", 0.844, 0.1598, 0.9986], ["N", 0.1663, 0.6609, 0.0122], ["N", 0.3265, 0.9983, 0.0129], ["N", 0.1618, 0.1675, 0.0148], ["N", 0.3359, 0.4999, 0.0115], ["N", 0.4937, 0.8354, 0.0125], ["N", 0.4961, 0.3229, 0.0118], ["N", 0.6594, 0.6645, 0.0126], ["N", 0.8255, 0.9884, 0.0133], ["N", 0.6756, 0.1667, 0.0114], ["N", 0.8343, 0.5068, 0.0115], ["N", 0.003, 0.834, 0.014], ["N", 0.9961, 0.3318, 0.0139], ["Ga", 0.167, 0.6657, 0.0514], ["Ga", 0.3322, 0.9993, 0.0519], ["Ga", 0.1682, 0.167, 0.0543], ["Ga", 0.3366, 0.5032, 0.0522], ["Ga", 0.4988, 0.8337, 0.0516], ["Ga", 0.5, 0.3318, 0.0513], ["Ga", 0.6658, 0.6668, 0.0517], ["Ga", 0.8297, 0.9982, 0.0529], ["Ga", 0.6677, 0.1668, 0.0513], ["Ga", 0.8336, 0.5012, 0.0512], ["Ga", 0.0006, 0.8309, 0.0532], ["Ga", 0.9974, 0.3337, 0.0531], ["N", 0.0, 0.5, 0.0653], ["N", 0.1667, 0.8333, 0.0653], ["N", 0.0, 0.0, 0.0653], ["N", 0.1667, 0.3333, 0.0653], ["N", 0.3333, 0.6667, 0.0653], ["N", 0.3333, 0.1667, 0.0653], ["N", 0.5, 0.5, 0.0653], ["N", 0.6667, 0.8333, 0.0653], ["N", 0.5, 0.0, 0.0653], ["N", 0.6667, 0.3333, 0.0653], ["N", 0.8333, 0.6667, 0.0653], ["N", 0.8333, 0.1667, 0.0653], ["Ga", 0.0, 0.5, 0.1048], ["Ga", 0.1667, 0.8333, 0.1048], ["Ga", 0.0, 0.0, 0.1048], ["Ga", 0.1667, 0.3333, 0.1048], ["Ga", 0.3333, 0.6667, 0.1048], ["Ga", 0.3333, 0.1667, 0.1048], ["Ga", 0.5, 0.5, 0.1048], ["Ga", 0.6667, 0.8333, 0.1048], ["Ga", 0.5, 0.0, 0.1048], ["Ga", 0.6667, 0.3333, 0.1048], ["Ga", 0.8333, 0.6667, 0.1048], ["Ga", 0.8333, 0.1667, 0.1048], ["N", 0.1667, 0.6667, 0.1177], ["N", 0.3333, 1.0, 0.1177], ["N", 0.1667, 0.1667, 0.1177], ["N", 0.3333, 0.5, 0.1177], ["N", 0.5, 0.8333, 0.1177], ["N", 0.5, 0.3333, 0.1177], ["N", 0.6667, 0.6667, 0.1177], ["N", 0.8333, 1.0, 0.1177], ["N", 0.6667, 0.1667, 0.1177], ["N", 0.8333, 0.5, 0.1177], ["N", 0.0, 0.8333, 0.1177], ["N", 1.0, 0.3333, 0.1177], ["Ga", 0.1667, 0.6667, 0.1572], ["Ga", 0.3333, 1.0, 0.1572], ["Ga", 0.1667, 0.1667, 0.1572], ["Ga", 0.3333, 0.5, 0.1572], ["Ga", 0.5, 0.8333, 0.1572], ["Ga", 0.5, 0.3333, 0.1572], ["Ga", 0.6667, 0.6667, 0.1572], ["Ga", 0.8333, 1.0, 0.1572], ["Ga", 0.6667, 0.1667, 0.1572], ["Ga", 0.8333, 0.5, 0.1572], ["Ga", 0.0, 0.8333, 0.1572], ["Ga", 1.0, 0.3333, 0.1572], ["N", 0.0, 0.5, 0.1701], ["N", 0.1667, 0.8333, 0.1701], ["N", 0.0, 0.0, 0.1701], ["N", 0.1667, 0.3333, 0.1701], ["N", 0.3333, 0.6667, 0.1701], ["N", 0.3333, 0.1667, 0.1701], ["N", 0.5, 0.5, 0.1701], ["N", 0.6667, 0.8333, 0.1701], ["N", 0.5, 0.0, 0.1701], ["N", 0.6667, 0.3333, 0.1701], ["N", 0.8333, 0.6667, 0.1701], ["N", 0.8333, 0.1667, 0.1701], ["Ga", 0.0, 0.5, 0.2096], ["Ga", 0.1667, 0.8333, 0.2096], ["Ga", 0.0, 0.0, 0.2096], ["Ga", 0.1667, 0.3333, 0.2096], ["Ga", 0.3333, 0.6667, 0.2096], ["Ga", 0.3333, 0.1667, 0.2096], ["Ga", 0.5, 0.5, 0.2096], ["Ga", 0.6667, 0.8333, 0.2096], ["Ga", 0.5, 0.0, 0.2096], ["Ga", 0.6667, 0.3333, 0.2096], ["Ga", 0.8333, 0.6667, 0.2096], ["Ga", 0.8333, 0.1667, 0.2096], ["N", 0.1667, 0.6667, 0.2226], ["N", 0.3333, 1.0, 0.2226], ["N", 0.1667, 0.1667, 0.2226], ["N", 0.3333, 0.5, 0.2226], ["N", 0.5, 0.8333, 0.2226], ["N", 0.5, 0.3333, 0.2226], ["N", 0.6667, 0.6667, 0.2226], ["N", 0.8333, 1.0, 0.2226], ["N", 0.6667, 0.1667, 0.2226], ["N", 0.8333, 0.5, 0.2226], ["N", 0.0, 0.8333, 0.2226], ["N", 1.0, 0.3333, 0.2226], ["H", 0.3333, 1.0, 0.2431], ["H", 0.1667, 0.1667, 0.2431], ["H", 0.3333, 0.5, 0.2431], ["H", 0.5, 0.8333, 0.2431], ["H", 0.6667, 0.6667, 0.2431], ["H", 0.6667, 0.1667, 0.2431], ["H", 0.8333, 0.5, 0.2431], ["H", 0.0, 0.8333, 0.2431], ["H", 1.0, 0.3333, 0.2431], ["Sc", 0.9694, 0.0391, 0.88], ["Ca", 0.4733, 0.2452, 0.944], ["O", 0.8386, 0.9757, 0.7894], ["O", 0.0238, 0.8472, 0.7051], ["O", 0.4933, 0.9939, 0.6066], ["O", 0.0082, 0.2699, 0.8235], ["Sc", 0.8319, 0.0935, 0.8188], ["O", 0.5847, 0.4774, 0.9049], ["O", 0.9586, 0.1916, 0.8984], ["O", 0.0112, 0.981, 0.9157], ["O", 0.0576, 0.1852, 0.6554], ["O", 0.6072, 0.1831, 0.8618], ["Ca", 0.8311, 0.2761, 0.9411], ["Ca", 0.1103, 0.2177, 0.9337], ["Sc", 0.4918, 0.8941, 0.9412], ["O", 0.1425, 0.1466, 0.8612], ["O", 0.3668, 0.1347, 0.9068], ["Sc", 0.4961, 0.8009, 0.6285], ["Ca", 0.1287, 0.2258, 0.6161], ["Ca", 0.5533, 0.5352, 0.8291], ["O", 0.3274, 0.8322, 0.9155], ["Ca", 0.6048, 0.56, 0.715], ["O", 0.768, 0.5047, 0.7125], ["Sc", 0.7651, 0.1556, 0.8838], ["O", 0.8437, 0.225, 0.757], ["O", 0.4596, 0.2726, 0.8018], ["Ca", 0.9911, 0.1392, 0.7493], ["Ca", 0.9679, 0.6894, 0.7379], ["Ca", 0.1713, 0.6414, 0.6276], ["O", 0.719, 0.1811, 0.7023], ["Sc", 0.8406, 0.8399, 0.6996], ["O", 0.8622, 0.3702, 0.6524], ["Ca", 0.4957, 0.3745, 0.6432], ["Sc", 0.3104, 0.3414, 0.7158], ["O", 0.6975, 0.4475, 0.8333], ["O", 0.583, 0.8979, 0.7542], ["O", 0.8626, 0.023, 0.706], ["Sc", 0.3505, 0.0446, 0.6256], ["O", 0.3515, 0.672, 0.9599], ["Ca", 0.6809, 0.1743, 0.6328], ["O", 0.1411, 0.7983, 0.963], ["O", 0.3067, 0.155, 0.7174], ["O", 0.259, 0.3965, 0.9085], ["O", 0.7763, 0.7453, 0.7405], ["Ca", 0.8509, 0.0114, 0.6336], ["O", 0.2126, 0.2109, 0.7713], ["O", 0.4871, 0.6091, 0.6403], ["O", 0.3408, 0.7265, 0.6601], ["O", 0.6901, 0.3426, 0.9616], ["O", 0.6503, 0.9735, 0.6545], ["Ca", 0.2161, 0.2205, 0.8168], ["Ca", 0.8404, 0.9228, 0.946], ["O", 0.4031, 0.0072, 0.764], ["Ca", 0.3629, 0.3055, 0.8832], ["O", 0.1916, 0.7162, 0.7295], ["O", 0.1621, 0.4859, 0.7681], ["Ca", 0.7086, 0.4148, 0.8775], ["Ca", 0.4409, 0.5581, 0.9303], ["Sc", 0.157, 0.5122, 0.7291], ["O", 0.0014, 0.5, 0.6011], ["Sc", 0.3847, 0.8533, 0.7411], ["Sc", 0.0286, 0.8401, 0.6315], ["Ca", 0.1189, 0.0616, 0.6834], ["O", 0.4239, 0.4229, 0.683], ["Ca", 0.3524, 0.4749, 0.7722], ["O", 0.0152, 0.9952, 0.605], ["Ca", 0.4386, 0.0091, 0.887], ["O", 0.6947, 0.1578, 0.8055], ["Ca", 0.7096, 0.6939, 0.6364], ["Ca", 0.9481, 0.259, 0.6847], ["O", 0.341, 0.4151, 0.8435], ["Ca", 0.7273, 0.5403, 0.942], ["Sc", 0.6494, 0.9745, 0.6949], ["O", 0.6693, 0.3438, 0.6039], ["O", 0.6317, 0.0324, 0.9121], ["Sc", 0.8019, 0.3534, 0.7318], ["O", 0.2016, 0.9656, 0.6537], ["O", 0.5131, 0.4729, 0.9619], ["O", 0.3562, 0.5616, 0.7203], ["O", 0.8956, 0.863, 0.6577], ["O", 0.4888, 0.1714, 0.6522], ["O", 0.878, 0.178, 0.6042], ["Ca", 0.1314, 0.3537, 0.8651], ["O", 0.6032, 0.2531, 0.7492], ["O", 0.6316, 0.8492, 0.9615], ["Sc", 0.6341, 0.1015, 0.7659], ["O", 0.2587, 0.1485, 0.9633], ["O", 0.0003, 0.4642, 0.962], ["O", 0.3321, 0.2012, 0.6054], ["O", 0.8686, 0.4967, 0.765], ["O", 0.981, 0.4612, 0.7066], ["O", 0.1845, 0.848, 0.6051], ["Sc", 0.3763, 0.1829, 0.7581], ["Ca", 0.2115, 0.813, 0.6859], ["O", 0.9154, 0.1473, 0.9646], ["O", 0.4805, 0.0335, 0.9634], ["Sc", 0.427, 0.6183, 0.6782], ["O", 0.8347, 0.736, 0.9644], ["O", 0.6703, 0.8362, 0.6055], ["O", 0.4641, 0.3999, 0.7456], ["O", 0.4494, 0.9384, 0.7053], ["O", 0.8331, 0.3509, 0.8993], ["O", 0.5794, 0.6285, 0.789], ["Sc", 0.8421, 0.4925, 0.6225], ["Ca", 0.1973, 0.9622, 0.9327], ["O", 0.1152, 0.302, 0.7173], ["Sc", 0.8722, 0.5149, 0.6779], ["Ca", 0.6562, 0.4641, 0.7729], ["Ca", 0.1623, 0.6436, 0.939], ["O", 0.6248, 0.752, 0.691], ["O", 0.8012, 0.0234, 0.8575], ["Sc", 0.6943, 0.8107, 0.7686], ["Sc", 0.5974, 0.2477, 0.8238], ["Ca", 0.5054, 0.1663, 0.6983], ["O", 0.3474, 0.6771, 0.6017], ["Ca", 0.9631, 0.3952, 0.7888], ["O", 0.0144, 0.6676, 0.6521], ["O", 0.8556, 0.6754, 0.6049], ["O", 0.7198, 0.5135, 0.6531]]}, "definitions": "The barrier for holes is the channel's valence edge less the insulator's, and that for electrons is the insulator's conduction edge less the channel's. By our own rule, the glass's valence edge passes over one filled level for every 20 anions, which in oxides usually puts it 0.2 to 0.7 eV under the highest, and with nitrogen can put it further. Its conduction edge passes over up to as many empty levels that are spread over fewer than ten atoms.", "run_times": ["r²SCAN and HSE06 on the channel's crystal (4 atoms): 11 s on 16 vCPUs (Intel Xeon).", "melt, quench and vibrations of the glass with PET-MAD, 6 runs (110 atoms): 2,380 to 2,466 s each on 4 vCPUs (AMD EPYC).", "r²SCAN relaxation of the glass in the DFT code, 6 runs (110 atoms): 155 to 842 s each on 16 vCPUs (Intel Xeon).", "levels of the glass in the DFT code, once with HSE06 and twice with dielectric-dependent PBE0, 6 runs (110 atoms): 459 to 2,198 s each on 16 vCPUs (Intel Xeon).", "melt and quench of the insulator on the channel with PET-MAD, 10 runs (287 atoms): 1,112 to 1,714 s each on 16 vCPUs (AMD EPYC, Intel Xeon).", "r²SCAN relaxation of the stack in the DFT code, 10 runs (377 atoms): 511 to 2,278 s each on 16 vCPUs (Intel Xeon)."]}